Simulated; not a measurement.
{"material": "amorphous SiO₂/largely crystalline HfO₂ with an oxide layer of 75% Ta and 25% Sn", "family": "dipole layers between amorphous silica and largely crystalline hafnia", "design": {"dopant": "Ta", "codopant": "Sn", "share": 25}, "added_cations_1e14_per_cm2": {"Sn": 1.81, "Ta": 5.44}, "method": "Learned potentials made this structure. NEP89 quenched the two films, and PET-MAD relaxed them, and then, with every mass set to 25 u, melted the middle of the stack at 5000 K, held it at 3200 K for 4.5 ps, cooled it to 1400 K in 9 ps and then to 100 K, and relaxed it. r²SCAN at 500 eV (PAW, Γ point, dipole correction) then relaxed it for up to 12 steps, towards 0.12 eV/Å. Atoms tagged 0 stayed where the potentials put them, and those tagged 2 moved as one body. The undoped stacks' and crystalline oxides' values were calculated beforehand in the DFT code, with the same PAW files. A threshold shift is the vacuum step of a blank, which is the same stack with a layer of HfO₂, less this stack's.", "check_against_measurements": "This method missed its check: for six elements, differences between mean shifts were 0.32 V off, where 0.25 was allowed and predicting no change gives 0.44. That supports a large change's direction, and not its size. The other quantities are unchecked. No measured shift was compared for Sn.", "limits": "There is no silicon channel, gate metal or fixed charge, and the layer was put at the interface by hand. The potentials have no explicit long-range electrostatics. PET-MAD's energies favour large dipoles more than r²SCAN's do, so it probably exaggerates differences between layers. The slab's free faces can set its gap. The melt's height is fixed by an assumed volume for each oxide, which the added thickness mostly repeats.", "note": "This is one small glass. Its step scatters from glass to glass by 0.6 to 1.2 V, depending on the layer, so only the mean of many is a prediction. A state's shares are as the DFT code divides it among the atoms, and another division would give other shares.", "zero_of_the_shifts": "The blank only adds HfO₂ to HfO₂, which should shift nothing, yet its vacuum step lies 0.26 ± 0.05 V from that of the stack with no layer, for an unknown cause. So the zero of these shifts is unsure by about that much, and those from the blank were mostly more negative than the measured ones. This layer's mean shift is negative from the blank and positive from the stack with no layer, so the calculation doesn't show which way it moves a threshold.", "threshold_shift_of_all_cells_V": {"mean": -0.155, "standard_error": 0.073, "cells": 118, "mean_from_the_stack_with_no_layer": 0.145}, "r2SCAN": {"vacuum_step_hafnia_less_silica_eV": -1.013, "slab_gap_eV": 3.585, "highest_filled_state_shares": {"O": 0.96, "Si": 0.0, "Hf": 0.04, "Ta": 0.0, "Sn": 0.0}, "lowest_empty_state_shares": {"O": 0.5, "Si": 0.02, "Hf": 0.13, "Ta": 0.13, "Sn": 0.21}, "threshold_shift_V": -0.41, "largest_force_left_eV_per_angstrom": 0.525, "dopants": {"Sn": {"effective_coordination_number": 5.25, "oxygen_bond_angstrom": 2.037, "share_of_its_oxygens_on_Si": 0.45, "share_of_its_oxygens_on_Hf": 0.55}, "Ta": {"effective_coordination_number": 4.86, "oxygen_bond_angstrom": 1.936, "share_of_its_oxygens_on_Si": 0.24, "share_of_its_oxygens_on_Hf": 0.66}}, "Si_O_Si_bridges": 42, "oxygens_on_one_Si": 12, "O_O_bonds": 0}, "structure_from_the_learned_potentials": {"cell_angstrom": [10.5, 10.5, 30.0], "elements": "O O Si O O O O O O Si Si O Si Si Si O O O Si O O O Si O O O Si Si O O Si O O O Si O Si O O Si O O O O O Si O Si O Si Si O O Si Si Si O O O O O Si O O O O Si Si O O O O Hf Hf O Hf O O Hf O Hf O O Hf Hf O Hf O Hf O O O O O O Hf O O O O O Hf O Hf O O Hf Hf O O Hf O O O O O O O O O Hf O O O O Hf O O Hf Hf Hf O O Hf O Hf Hf O O O O O Hf O O Ta O Ta O O O Ta O O O O Sn O O O O O O O Ta O Sn Ta O Ta O", "tags": "100001000111110101000100000111101001000111011101100111001001000100101010111212121111222121222211111122111121212122212122121122121111222222221122111111111111111111111111111", "positions_angstrom": [[5.519, 4.033, 10.292], [2.27, 1.735, 8.498], [4.449, 5.534, 6.3], [8.019, 7.15, 5.308], [8.524, 3.012, 6.532], [9.989, 7.227, 10.076], [5.318, 6.712, 5.559], [0.569, 9.319, 8.748], [6.514, 10.289, 7.798], [2.864, 0.741, 9.674], [1.809, 7.358, 12.314], [5.959, 9.337, 9.984], [0.33, 0.909, 11.435], [1.874, 5.036, 14.125], [6.81, 8.898, 8.615], [10.396, 2.314, 10.836], [5.598, 1.404, 5.935], [8.333, 8.992, 9.232], [6.651, 0.181, 6.2], [6.735, 7.722, 7.505], [9.37, 0.597, 7.951], [1.288, 9.718, 15.785], [8.494, 4.187, 7.645], [1.124, 5.967, 8.423], [9.398, 8.479, 6.999], [2.342, 7.92, 7.277], [1.857, 1.486, 6.91], [9.686, 3.621, 10.277], [4.285, 1.012, 10.374], [0.238, 2.426, 15.409], [6.708, 3.136, 11.014], [7.057, 4.287, 8.345], [5.594, 7.063, 13.697], [2.818, 5.676, 6.206], [5.484, 4.293, 8.69], [5.594, 5.336, 16.29], [4.62, 2.615, 6.433], [8.17, 0.663, 5.763], [8.886, 5.684, 7.229], [5.672, 0.271, 10.78], [0.839, 8.618, 12.336], [3.278, 7.712, 12.868], [1.88, 10.378, 6.678], [1.173, 6.242, 13.348], [0.438, 1.186, 13.112], [0.69, 6.179, 9.964], [4.791, 5.529, 7.895], [0.184, 2.704, 13.806], [5.652, 10.35, 12.372], [1.972, 9.331, 7.911], [1.638, 6.504, 6.957], [6.524, 3.277, 12.602], [8.165, 3.77, 10.759], [4.047, 6.983, 14.074], [9.27, 1.555, 6.628], [6.573, 7.714, 5.886], [1.962, 6.697, 10.842], [0.367, 1.914, 6.351], [4.869, 4.063, 5.7], [4.048, 10.155, 14.537], [4.868, 2.918, 8.034], [9.285, 6.987, 6.346], [3.149, 9.836, 8.903], [3.582, 7.491, 15.553], [9.59, 3.572, 8.673], [6.321, 9.27, 5.413], [5.503, 0.102, 13.984], [9.541, 9.507, 8.255], [6.718, 1.53, 10.61], [3.066, 2.214, 6.113], [0.19, 4.812, 10.664], [0.346, 6.641, 5.955], [5.026, 4.046, 20.514], [6.838, 1.52, 19.158], [0.825, 7.676, 19.441], [3.108, 0.648, 23.155], [7.856, 7.304, 15.342], [8.358, 9.739, 22.676], [2.861, 7.548, 19.516], [6.607, 7.334, 24.69], [7.281, 8.842, 16.802], [6.922, 0.4, 20.904], [9.962, 0.332, 21.16], [10.016, 10.3, 14.721], [10.108, 5.895, 23.166], [3.104, 4.521, 24.64], [8.361, 3.23, 24.263], [8.149, 7.74, 20.037], [4.859, 8.482, 24.26], [4.952, 7.885, 19.742], [1.359, 7.011, 22.874], [4.856, 1.766, 22.87], [4.858, 7.013, 22.872], [3.106, 9.772, 24.623], [0.7, 4.936, 18.657], [8.446, 9.719, 20.432], [9.284, 3.326, 13.339], [9.948, 7.391, 17.257], [6.818, 2.994, 17.701], [5.522, 5.148, 18.877], [10.106, 7.333, 24.689], [3.108, 5.894, 23.166], [2.206, 0.877, 19.704], [9.748, 6.359, 18.89], [6.386, 5.702, 21.126], [2.937, 6.012, 20.964], [6.607, 5.898, 23.163], [3.679, 5.334, 16.594], [10.112, 2.081, 24.683], [1.586, 5.018, 15.745], [8.358, 8.485, 24.261], [6.748, 3.077, 20.702], [8.363, 4.49, 22.683], [1.362, 1.765, 22.864], [1.353, 9.737, 22.676], [5.255, 9.183, 16.853], [6.61, 9.777, 24.632], [3.326, 3.535, 17.273], [4.863, 9.738, 22.677], [10.113, 4.523, 24.641], [1.429, 4.604, 20.558], [3.108, 2.078, 24.69], [10.038, 5.575, 20.956], [3.506, 5.378, 14.212], [4.853, 4.487, 22.684], [4.857, 3.23, 24.265], [0.102, 3.053, 20.779], [6.608, 4.524, 24.634], [0.241, 1.347, 19.638], [8.666, 3.829, 20.681], [0.462, 8.984, 17.562], [3.51, 0.757, 17.132], [8.356, 7.014, 22.872], [10.11, 0.646, 23.157], [6.608, 2.084, 24.686], [1.358, 8.481, 24.261], [6.608, 0.648, 23.158], [3.11, 7.331, 24.692], [10.107, 9.775, 24.631], [8.359, 1.765, 22.87], [2.558, 8.885, 17.916], [7.105, 7.015, 17.75], [1.361, 3.23, 24.262], [1.358, 4.486, 22.681], [5.937, 1.556, 14.471], [7.301, 7.932, 13.757], [9.661, 10.377, 11.09], [3.52, 9.525, 16.304], [1.082, 2.352, 18.015], [7.915, 7.381, 12.043], [6.603, 9.527, 14.654], [3.141, 2.03, 18.477], [7.342, 10.106, 18.478], [1.803, 0.59, 10.881], [9.979, 10.109, 18.856], [8.553, 1.128, 14.508], [9.5, 8.467, 11.527], [9.04, 9.052, 13.541], [3.038, 3.484, 20.106], [8.087, 5.094, 19.193], [7.469, 3.926, 15.39], [4.875, 2.092, 19.319], [8.763, 2.171, 19.358], [9.135, 9.668, 16.35], [6.43, 6.806, 19.574], [3.097, 6.268, 18.168], [0.373, 3.83, 16.894], [7.534, 2.661, 14.099], [9.178, 4.85, 17.016], [7.165, 4.703, 17.184], [1.483, 3.633, 13.45]]}, "structure_after_r2SCAN": {"cell_angstrom": [10.5, 10.5, 30.0], "elements": "O O Si O O O O O O Si Si O Si Si Si O O O Si O O O Si O O O Si Si O O Si O O O Si O Si O O Si O O O O O Si O Si O Si Si O O Si Si Si O O O O O Si O O O O Si Si O O O O Hf Hf O Hf O O Hf O Hf O O Hf Hf O Hf O Hf O O O O O O Hf O O O O O Hf O Hf O O Hf Hf O O Hf O O O O O O O O O Hf O O O O Hf O O Hf Hf Hf O O Hf O Hf Hf O O O O O Hf O O Ta O Ta O O O Ta O O O O Sn O O O O O O O Ta O Sn Ta O Ta O", "tags": "100001000111110101000100000111101001000111011101100111001001000100101010111212121111222121222211111122111121212122212122121122121111222222221122111111111111111111111111111", "positions_angstrom": [[5.556, 4.013, 10.307], [2.27, 1.735, 8.498], [4.449, 5.534, 6.3], [8.019, 7.15, 5.308], [8.524, 3.012, 6.532], [10.116, 7.182, 10.174], [5.318, 6.712, 5.559], [0.569, 9.319, 8.748], [6.514, 10.289, 7.798], [2.862, 0.749, 9.653], [1.996, 7.172, 12.337], [5.939, 9.346, 9.972], [0.353, 0.826, 11.461], [1.873, 4.839, 14.158], [6.81, 8.898, 8.615], [10.322, 2.197, 10.84], [5.598, 1.404, 5.935], [8.335, 8.977, 9.213], [6.651, 0.181, 6.2], [6.735, 7.722, 7.505], [9.37, 0.597, 7.951], [1.303, 9.33, 15.941], [8.494, 4.187, 7.645], [1.124, 5.967, 8.423], [9.398, 8.479, 6.999], [2.342, 7.92, 7.277], [1.857, 1.486, 6.91], [9.692, 3.554, 10.283], [4.312, 1.13, 10.191], [0.33, 2.111, 15.466], [6.729, 3.104, 11.062], [7.057, 4.287, 8.345], [5.765, 6.567, 13.766], [2.818, 5.676, 6.206], [5.484, 4.293, 8.69], [5.595, 4.535, 16.454], [4.62, 2.615, 6.433], [8.17, 0.663, 5.763], [8.886, 5.684, 7.229], [5.608, 0.304, 10.711], [1.1, 8.486, 12.338], [3.483, 7.399, 12.921], [1.88, 10.378, 6.678], [1.279, 6.098, 13.376], [0.49, 1.004, 13.133], [0.769, 6.089, 9.994], [4.791, 5.529, 7.895], [0.209, 2.47, 13.876], [5.244, 10.452, 12.262], [1.972, 9.331, 7.911], [1.638, 6.504, 6.957], [6.604, 3.14, 12.673], [8.183, 3.755, 10.792], [4.207, 6.597, 14.111], [9.27, 1.555, 6.628], [6.573, 7.714, 5.886], [2.094, 6.502, 10.863], [0.367, 1.914, 6.351], [4.869, 4.063, 5.7], [4.107, 9.86, 14.693], [4.868, 2.918, 8.034], [9.285, 6.987, 6.346], [3.149, 9.836, 8.903], [3.79, 7.094, 15.611], [9.59, 3.572, 8.673], [6.321, 9.27, 5.413], [5.407, -0.076, 13.877], [9.541, 9.507, 8.255], [6.737, 1.5, 10.631], [3.066, 2.214, 6.113], [0.246, 4.71, 10.662], [0.346, 6.641, 5.955], [5.053, 3.471, 20.677], [6.854, 0.952, 19.368], [0.958, 7.087, 19.325], [3.142, 0.046, 23.342], [7.908, 7.112, 15.446], [8.392, 9.138, 22.863], [3.0, 6.981, 19.536], [6.641, 6.733, 24.876], [7.722, 8.18, 17.148], [6.934, -0.177, 21.126], [10.008, -0.257, 21.335], [10.128, 10.046, 14.89], [10.142, 5.294, 23.353], [3.138, 3.92, 24.827], [8.395, 2.629, 24.449], [8.173, 7.169, 20.18], [4.893, 7.881, 24.447], [5.044, 7.314, 19.864], [1.393, 6.41, 23.061], [4.891, 1.165, 23.056], [4.892, 6.412, 23.058], [3.14, 9.17, 24.81], [0.883, 4.453, 18.819], [8.472, 9.161, 20.635], [9.308, 3.09, 13.411], [9.548, 7.2, 17.635], [7.009, 2.408, 17.881], [5.61, 4.512, 19.068], [10.14, 6.732, 24.876], [3.142, 5.293, 23.353], [2.28, 0.376, 19.818], [9.795, 5.766, 19.01], [6.418, 5.111, 21.311], [2.968, 5.49, 21.079], [6.641, 5.296, 23.35], [3.709, 4.813, 16.561], [10.146, 1.48, 24.87], [1.565, 4.804, 15.769], [8.392, 7.884, 24.448], [6.763, 2.482, 20.895], [8.397, 3.888, 22.87], [1.396, 1.164, 23.051], [1.388, 9.136, 22.863], [5.605, 8.731, 16.856], [6.644, 9.176, 24.819], [2.95, 3.091, 17.269], [4.897, 9.137, 22.864], [10.147, 3.922, 24.827], [1.467, 4.091, 20.747], [3.142, 1.476, 24.876], [10.09, 5.057, 21.087], [3.54, 5.041, 14.232], [4.888, 3.886, 22.87], [4.891, 2.629, 24.451], [0.137, 2.529, 20.959], [6.642, 3.923, 24.821], [0.276, 0.822, 19.832], [8.681, 3.239, 20.883], [0.561, 8.518, 17.681], [3.696, 0.288, 17.318], [8.391, 6.413, 23.059], [10.144, 0.045, 23.343], [6.642, 1.483, 24.872], [1.392, 7.88, 24.448], [6.642, 0.047, 23.344], [3.144, 6.73, 24.879], [10.141, 9.174, 24.818], [8.393, 1.164, 23.056], [2.742, 8.381, 17.967], [7.102, 6.27, 17.884], [1.395, 2.629, 24.449], [1.392, 3.885, 22.868], [5.951, 1.308, 14.487], [7.364, 7.642, 13.774], [9.735, 10.222, 11.173], [3.856, 9.06, 16.45], [1.026, 1.764, 18.152], [8.003, 7.329, 12.031], [6.573, 9.282, 14.11], [3.12, 1.545, 18.598], [7.477, 9.564, 18.762], [1.84, 0.593, 10.89], [10.144, 9.598, 18.998], [8.601, 0.836, 14.506], [9.689, 8.341, 11.694], [9.297, 8.677, 13.728], [3.046, 2.958, 20.202], [8.153, 4.494, 19.393], [7.698, 3.526, 15.571], [4.906, 1.644, 19.381], [8.782, 1.553, 19.63], [9.202, 9.405, 16.471], [6.493, 6.186, 19.742], [3.334, 5.741, 18.18], [0.664, 3.388, 17.03], [7.586, 2.371, 14.158], [9.388, 4.409, 17.291], [7.262, 4.127, 17.363], [1.454, 3.45, 13.485]]}, "run_times": ["melt and quench of 2 cells with the learned potential PET-MAD, 64 runs (171 atoms): 2,475 to 5,397 s each on 4 vCPUs (AMD EPYC, Intel Xeon).", "r²SCAN relaxation, 128 runs (171 atoms): 139 to 2,448 s each on 16 vCPUs (AMD EPYC, Intel Xeon).", "HSE06 single point, 4 runs (171 atoms): 484 to 1,053 s each on 16 vCPUs (AMD EPYC, Intel Xeon)."]}